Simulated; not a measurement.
{"formula": "Ti2NbMo3", "space_group": "Cmmm", "property": "Bader charges", "method": {"name": "r²SCAN, with Bader's analysis of the density", "program": "our DFT code", "known_error": "In our tests on over 100 crystals, our DFT code's and VASP's mean charges of an element differed by 0.01 e in the median, and by about 0.3 e at most, in perchlorates, where our DFT code's match a calculation with all the electrons."}, "notes": ["Sites are numbered by element in the order of the structure's list, and are given only where an element's atoms differ by 0.05 e or more.", "A Bader charge is not an oxidation state: in a salt it's usually smaller, and in an alloy it also counts how the atoms share the space.", "Our own script averages the atoms' charges, and gives any maximum of the density on a bond between two like atoms of a non-metal or metalloid to those atoms.", "Electrons between the atoms, as in an electride, count as an atom's unless the density has a maximum there."], "structure": {"cell": {"a": 4.499, "b": 13.448, "c": 6.362}, "sites": [["Ti", "2a", 0, 0, 0], ["Ti", "2d", 0, 0, 0.5], ["Ti", "4i", 0, 0.3335, 0], ["Nb", "4j", 0, 0.3356, 0.5], ["Mo", "4l", 0, 0.5, 0.2499], ["Mo", "8n", 0, 0.1671, 0.2506]], "relaxed_in": "r²SCAN", "starting_structure": "a calculated one from the Alexandria database"}, "values": {"mean_charges_e": {"Ti": 1.12, "Nb": 0.44, "Mo": -0.89}, "charges_of_unlike_sites_e": {"Mo1": -0.94, "Mo2": -0.87}, "mean_basin_volumes_Å3": {"Ti": 10.5, "Nb": 15.2, "Mo": 20.0}}, "ground_state": {"method": "r²SCAN", "program": "our DFT code", "energy_above_hull_meV_per_atom": 73, "magnetic_order": "none"}, "run_times": {"this_property": ["Our DFT code, r²SCAN single point with Bader charges (12 atoms, 480 k-points): 19 s on 16 vCPUs (AMD EPYC)."]}}